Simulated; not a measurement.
{"formula": "Ge0.938Pd0.062S", "space_group": "Pnma", "property": "random alloy", "of": {"alloy": "Ge1-xPdxS", "x": 0.062}, "method": {"name": "r²SCAN+rVV10 on a special quasirandom cell of 64 atoms, at 0 K and without the entropy of mixing; the gap is HSE06's without spin–orbit coupling, from that cell's highest filled level to its lowest empty one", "program": "The DFT code, and icet 4.0 for the arrangement", "known_error": "In our tests on nine compounds of Pd, Pt or Ir without moments, none an oxide, fluoride or chloride, HSE06 missed the measured gap by 0.3 eV on average, either way."}, "notes": ["The gap is that of one small arrangement, whose outermost levels may lie on a few atoms, so it can differ in a larger cell.", "In our tests two codes' mixing energies differed by up to 1.3 meV per atom, which here would be 0.04 eV in the interaction parameter.", "The cell holds only 2 Pd atoms, so it is a rough stand-in for a random alloy.", "The distances are means over each shared site's 3 nearest atoms in the structure that is given, and leave out any bond that the cell has formed since."], "caution": "Some of these results are doubtful; see the notes after them.", "structure": {"cell": {"a": 10.279, "b": 3.637, "c": 4.433}, "sites": [[{"Ge": 0.938, "Pd": 0.062}, "4c", 0.1212, 0.25, 0.1454], ["S", "4c", 0.3479, 0.25, 0.994]], "relaxed_in": "r²SCAN+rVV10", "starting_structure": "one between the relaxed GeS and PdS, both begun in the structure of GeS, which is a measured one from the Crystallography Open Database"}, "values": {"band_gap_eV": 1.02, "mixing_energy_meV_per_atom": 21.7, "interaction_parameter_eV_per_shared_site": 0.741, "formation_energy_eV_per_atom": -0.257, "density_g_per_cm3": 4.28, "volume_Å3_per_atom": 20.72, "volume_above_vegards_law_percent": 0.0, "mean_lengths_of_the_given_structures_bonds_Å": {"Ge–S": 2.43, "Pd–S": 2.36}}, "ground_state": {"method": "r²SCAN+rVV10", "program": "dft", "energy_above_hull_meV_per_atom": 72}, "notes_on_the_results": {"notes": ["The cell didn't keep the structure that is given, since its layers have bonded to each other (one Pd–S contact between them has closed from 3.23 to 2.46 Å), so its values are those of a distorted form.", "PdS relaxes far from this structure, into space group Fm-3m, and the mixing energy and Vegard's law are taken from that form.", "Among measured and predicted phases the hull is of GeS2 (I-42d), Ge and PdGeS (Pca2_1), and lies 50 meV per atom below those end members.", "Neither end member was found to have moments, and the cell was calculated without spin. Another cell, which was started with parallel spins on Pd, gave a mixing energy of 21.7 meV per atom, at x = 0.0625.", "The structure is the supercell's average, in GeS's symmetry, and the atoms lie up to 0.71 Å from its sites. A learned potential took the relaxation's first steps, and DFT finished it.", "The formation energy is relative to diamond Ge, fcc Pd (ferromagnetic in r²SCAN+rVV10, unlike the real metal; the moments lower that metal by about 10 meV per Pd atom) and orthorhombic S₈."]}, "run_times": {"this_property": ["r²SCAN+rVV10 single point (8 atoms, 60 k-points, spin-polarised): 9 s on 4 vCPUs (Intel Xeon 6975P-C).", "r²SCAN+rVV10 relaxation, 2 runs (8 atoms): 16 s (60 k-points, 9 steps) and 24 s (240 k-points, 7 steps) on 4 vCPUs (Intel Xeon 6975P-C).", "r²SCAN+rVV10 single point with band energies, 2 runs (8 atoms, 60 k-points): 5 s (bands at 14 k-points) and 10 s (bands at 100 k-points) on 4 vCPUs (Intel Xeon 6975P-C).", "The learned potential PET-MAD, first guess at the structure, which DFT may not use (8 atoms): 18 s on 4 vCPUs (AMD EPYC).", "r²SCAN+rVV10 single point, 14 runs: from 7 s (8 atoms, 270 k-points, light settings) to 19 s (8 atoms, 270 k-points, spin-polarised, light settings) on 4 vCPUs (AMD EPYC), summing to 3.1 min.", "r²SCAN+rVV10 single point, 7 runs: from 7 s (8 atoms, 270 k-points, spin-polarised, light settings) to 3.9 min (64 atoms, 96 k-points) on 16 vCPUs (AMD EPYC), summing to 8.5 min.", "r²SCAN+rVV10 relaxation, 9 runs: from 10 s (8 atoms, 294 k-points, 5 steps) to 5.8 min (64 atoms, 36 k-points, spin-polarised, 5 steps) on 16 vCPUs (AMD EPYC), summing to 15 min.", "r²SCAN+rVV10 relaxation (8 atoms, 120 k-points, 4 steps): 13 s on 4 vCPUs (AMD EPYC).", "r²SCAN+rVV10 single point with band energies (2 atoms, 11×11×11 k-mesh, bands at 1,028 k-points): 11 s on 4 vCPUs (AMD EPYC).", "r²SCAN+rVV10 single point with band energies, 2 runs (64 atoms, 3×3×3 k-mesh): 68 s (bands at 23 k-points) and 3.9 min (bands at 97 k-points) on 16 vCPUs (AMD EPYC).", "The learned potential PET-OMat, relaxations of the shaken end members, with the choice of their supercell (64 atoms): 41 s on 4 vCPUs (AMD EPYC).", "icet and the learned potential PET-OMat, search for a special quasirandom structure, and its relaxation to start DFT from (64 atoms): 84 s on 4 vCPUs (AMD EPYC).", "r²SCAN+rVV10 relaxation, unconverged, 2 runs (64 atoms, 36 k-points, 6 steps): 4.4 min and 9.9 min (spin-polarised) on 16 vCPUs (AMD EPYC).", "HSE06 single point with band energies (64 atoms, 8 k-points, bands at 1 k-point): 2.0 min on 32 vCPUs (AMD EPYC).", "HSE06 single point (64 atoms, 8 k-points): 93 s on 32 vCPUs (AMD EPYC).", "Together these used 14 vCPU-hours.", "Its runs, timed or not, include those on its pure end members."]}}